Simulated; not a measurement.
{"material": "amorphous SiO₂/largely crystalline HfO₂ with an oxide layer of 75% Zr and 25% Mg", "family": "dipole layers between amorphous silica and largely crystalline hafnia", "design": {"dopant": "Mg", "codopant": "Zr", "share": 75}, "added_cations_1e14_per_cm2": {"Mg": 1.81, "Zr": 5.44}, "method": "Learned potentials made this structure. NEP89 quenched the two films, and PET-MAD relaxed them, and then, with every mass set to 25 u, melted the middle of the stack at 5000 K, held it at 3200 K for 4.5 ps, cooled it to 1400 K in 9 ps and then to 100 K, and relaxed it. r²SCAN at 500 eV (PAW, Γ point, dipole correction) then relaxed it for up to 12 steps, towards 0.12 eV/Å. Atoms tagged 0 stayed where the potentials put them, and those tagged 2 moved as one body. The undoped stacks' and crystalline oxides' values were calculated beforehand in the DFT code, with the same PAW files. A threshold shift is the vacuum step of a blank, which is the same stack with a layer of HfO₂, less this stack's.", "check_against_measurements": "This method missed its check: for six elements, differences between mean shifts were 0.32 V off, where 0.25 was allowed and predicting no change gives 0.44. That supports a large change's direction, and not its size. The other quantities are unchecked. No measured shift was compared for Zr.", "limits": "There is no silicon channel, gate metal or fixed charge, and the layer was put at the interface by hand. The potentials have no explicit long-range electrostatics. PET-MAD's energies favour large dipoles more than r²SCAN's do, so it probably exaggerates differences between layers. The slab's free faces can set its gap. The melt's height is fixed by an assumed volume for each oxide, which the added thickness mostly repeats.", "note": "This is one small glass. Its step scatters from glass to glass by 0.6 to 1.2 V, depending on the layer, so only the mean of many is a prediction. A state's shares are as the DFT code divides it among the atoms, and another division would give other shares.", "zero_of_the_shifts": "The blank only adds HfO₂ to HfO₂, which should shift nothing, yet its vacuum step lies 0.26 ± 0.05 V from that of the stack with no layer, for an unknown cause. So the zero of these shifts is unsure by about that much, and those from the blank were mostly more negative than the measured ones. This layer's mean shift is negative from the blank and positive from the stack with no layer, so the calculation doesn't show which way it moves a threshold.", "threshold_shift_of_all_cells_V": {"mean": -0.092, "standard_error": 0.061, "cells": 128, "mean_from_the_stack_with_no_layer": 0.173}, "r2SCAN": {"vacuum_step_hafnia_less_silica_eV": -1.837, "slab_gap_eV": 3.966, "highest_filled_state_shares": {"O": 0.94, "Si": 0.04, "Hf": 0.0, "Zr": 0.0, "Mg": 0.01}, "lowest_empty_state_shares": {"O": 0.39, "Si": 0.0, "Hf": 0.6, "Zr": 0.0, "Mg": 0.0}, "threshold_shift_V": 0.821, "largest_force_left_eV_per_angstrom": 0.646, "dopants": {"Mg": {"effective_coordination_number": 4.37, "oxygen_bond_angstrom": 2.073, "share_of_its_oxygens_on_Si": 0.44, "share_of_its_oxygens_on_Hf": 0.56}, "Zr": {"effective_coordination_number": 5.1, "oxygen_bond_angstrom": 2.073, "share_of_its_oxygens_on_Si": 0.48, "share_of_its_oxygens_on_Hf": 0.52}}, "Si_O_Si_bridges": 39, "oxygens_on_one_Si": 18, "O_O_bonds": 0}, "structure_from_the_learned_potentials": {"cell_angstrom": [10.5, 10.5, 29.0], "elements": "O Si O O O Si Si Si Si O O Si O O O O Si O O O O O O Si O Si O O O O O Si O O O O Si O O Si O O Si O Si Si O O O Si Si Si Si O Si Si O Si O O O Si Si O O O O O O O O O O Hf O O O Hf Hf Hf O O O Hf O O O O Hf Hf Hf Hf O Hf Hf O O O O O Hf Hf O O O Hf Hf Hf O O O O O O O Hf O O O O O O O Hf O O Hf Hf Hf O O Hf O O O O Hf O O O O O O Hf O O O O Zr O Zr O Zr O Mg Zr O O O O O Zr Mg O O Zr", "tags": "1001110111111100000110001101011101111010101110000101000111010000011100012222111221212111111121221122212122212222111211122112121221112211221122121111111111111111111111", "positions_angstrom": [[4.462, 9.585, 12.311], [4.524, 10.298, 5.883], [1.972, 4.996, 6.429], [3.528, 0.058, 9.938], [4.281, 3.927, 10.946], [4.916, 3.066, 14.804], [3.104, 3.962, 7.0], [1.436, 6.805, 13.968], [8.057, 8.394, 14.881], [1.005, 8.407, 10.338], [1.942, 4.993, 10.645], [0.878, 9.108, 11.798], [3.82, 1.617, 12.002], [7.463, 4.764, 10.946], [4.598, 0.019, 7.521], [3.506, 0.895, 5.22], [0.924, 6.164, 6.894], [7.426, 4.479, 6.276], [9.435, 8.549, 8.593], [0.074, 6.4, 14.765], [7.426, 10.42, 12.063], [1.912, 10.171, 6.825], [0.801, 6.593, 8.464], [9.848, 1.529, 6.228], [1.116, 8.033, 12.982], [1.12, 4.613, 11.995], [3.828, 8.836, 5.659], [9.209, 1.846, 12.148], [4.62, 3.964, 6.332], [5.501, 3.179, 13.27], [4.276, 6.377, 10.106], [10.408, 7.559, 9.466], [3.237, 8.404, 8.178], [4.363, 1.556, 15.1], [1.88, 5.448, 13.18], [3.815, 4.238, 15.011], [3.474, 0.118, 11.57], [7.57, 10.186, 7.476], [9.958, 3.293, 14.24], [2.565, 8.672, 6.703], [9.936, 9.804, 11.918], [9.697, 3.078, 6.634], [0.023, 2.212, 13.174], [8.107, 7.157, 15.899], [5.657, 7.241, 10.027], [2.15, 1.126, 6.103], [9.974, 0.565, 7.541], [9.91, 5.659, 6.51], [6.497, 2.114, 6.864], [3.46, 4.961, 10.029], [7.138, 0.727, 6.293], [8.826, 0.363, 11.432], [8.919, 4.444, 6.982], [8.658, 4.427, 8.601], [4.135, 9.626, 8.806], [7.28, 4.952, 9.335], [5.36, 8.754, 9.498], [4.988, 2.701, 11.729], [6.092, 4.233, 8.478], [1.954, 10.285, 11.951], [2.488, 2.455, 6.999], [8.942, 10.105, 8.359], [6.124, 3.7, 6.935], [1.508, 7.546, 6.22], [8.492, 1.073, 5.448], [6.807, 6.516, 9.133], [8.774, 0.343, 9.815], [9.367, 6.941, 10.518], [3.309, 4.565, 8.465], [6.03, 0.002, 5.347], [0.724, 1.404, 5.37], [6.368, 7.354, 11.517], [3.564, 2.755, 21.962], [5.314, 3.871, 22.243], [0.067, 5.282, 21.761], [5.307, 5.242, 23.712], [1.721, 1.735, 16.518], [7.065, 0.207, 19.59], [7.102, 5.524, 19.701], [7.066, 1.288, 23.353], [7.064, 0.032, 21.771], [10.065, 5.036, 12.103], [1.813, 10.492, 23.725], [8.634, 2.838, 18.136], [7.061, 8.006, 21.954], [5.265, 9.345, 20.063], [5.307, 1.401, 19.97], [0.178, 6.885, 18.346], [5.45, 7.966, 18.183], [3.647, 0.147, 19.612], [8.879, 8.028, 18.516], [5.4, 2.83, 18.497], [3.552, 5.282, 21.762], [10.424, 5.32, 19.628], [8.817, 3.87, 22.246], [8.81, 5.245, 23.713], [9.541, 1.656, 16.86], [10.35, 9.566, 18.023], [8.819, 10.493, 23.723], [5.314, 10.493, 23.726], [5.311, 9.123, 22.253], [3.677, 5.507, 19.645], [3.561, 0.031, 21.769], [3.195, 6.903, 18.212], [0.066, 2.755, 21.964], [3.557, 6.533, 23.347], [1.814, 3.873, 22.25], [1.961, 3.023, 18.026], [0.066, 0.033, 21.765], [0.06, 8.007, 21.957], [5.318, 2.435, 23.773], [1.806, 7.686, 23.776], [1.706, 1.482, 19.454], [5.327, 6.698, 19.774], [5.26, 4.139, 20.134], [3.565, 1.286, 23.353], [1.865, 4.537, 19.993], [7.232, 6.831, 18.178], [6.061, 3.5, 15.881], [1.817, 2.435, 23.78], [5.312, 7.683, 23.775], [2.595, 7.064, 15.071], [6.369, 2.264, 11.123], [7.059, 6.536, 23.342], [0.053, 3.657, 18.411], [7.057, 5.281, 21.757], [7.092, 5.361, 15.834], [8.812, 9.123, 22.249], [0.066, 1.284, 23.353], [8.732, 4.115, 20.069], [1.915, 9.384, 19.975], [3.288, 0.467, 16.358], [7.068, 2.756, 21.959], [8.807, 7.685, 23.774], [3.764, 4.209, 18.046], [3.762, 1.634, 17.99], [1.81, 9.123, 22.25], [3.559, 8.006, 21.963], [8.903, 1.365, 19.638], [6.935, 1.602, 18.064], [1.811, 5.243, 23.724], [8.815, 2.436, 23.78], [8.805, 9.328, 20.127], [0.06, 6.537, 23.347], [4.035, 9.596, 17.798], [7.591, 5.14, 13.9], [7.08, 9.276, 18.159], [8.834, 6.636, 20.034], [3.433, 5.715, 16.254], [9.143, 9.48, 15.341], [10.418, 4.632, 15.585], [6.921, 4.174, 18.214], [0.057, 0.243, 15.898], [0.456, 0.94, 14.04], [1.652, 8.34, 17.985], [0.101, 0.235, 19.652], [8.241, 7.898, 13.309], [8.76, 4.511, 16.641], [1.636, 4.606, 16.62], [5.325, 6.49, 16.528], [1.805, 9.629, 16.241], [6.305, 9.011, 12.732], [7.524, 3.269, 12.33], [6.529, 8.999, 14.722], [1.15, 2.992, 12.284], [8.436, 6.212, 12.132]]}, "structure_after_r2SCAN": {"cell_angstrom": [10.5, 10.5, 29.0], "elements": "O Si O O O Si Si Si Si O O Si O O O O Si O O O O O O Si O Si O O O O O Si O O O O Si O O Si O O Si O Si Si O O O Si Si Si Si O Si Si O Si O O O Si Si O O O O O O O O O O Hf O O O Hf Hf Hf O O O Hf O O O O Hf Hf Hf Hf O Hf Hf O O O O O Hf Hf O O O Hf Hf Hf O O O O O O O Hf O O O O O O O Hf O O Hf Hf Hf O O Hf O O O O Hf O O O O O O Hf O O O O Zr O Zr O Zr O Mg Zr O O O O O Zr Mg O O Zr", "tags": "1001110111111100000110001101011101111010101110000101000111010000011100012222111221212111111121221122212122212222111211122112121221112211221122121111111111111111111111", "positions_angstrom": [[4.356, 9.654, 12.301], [4.524, 10.298, 5.883], [1.972, 4.996, 6.429], [3.553, 0.124, 9.885], [4.255, 4.016, 10.928], [5.133, 3.042, 14.491], [3.104, 3.962, 7.0], [1.581, 6.949, 13.833], [8.072, 8.549, 14.774], [1.04, 8.502, 10.181], [1.899, 5.073, 10.646], [0.939, 9.166, 11.648], [3.809, 1.706, 11.948], [7.5, 4.716, 10.935], [4.598, 0.019, 7.521], [3.506, 0.895, 5.22], [0.924, 6.164, 6.894], [7.426, 4.479, 6.276], [9.435, 8.549, 8.593], [0.204, 6.781, 14.641], [7.386, 10.404, 11.997], [1.912, 10.171, 6.825], [0.801, 6.593, 8.464], [9.848, 1.529, 6.228], [1.438, 8.078, 12.716], [1.121, 4.644, 11.999], [3.828, 8.836, 5.659], [9.23, 1.755, 11.984], [4.62, 3.964, 6.332], [5.772, 3.137, 12.964], [4.22, 6.432, 10.08], [10.425, 7.574, 9.443], [3.237, 8.404, 8.178], [4.672, 1.506, 14.8], [1.874, 5.435, 13.218], [3.932, 4.119, 14.618], [3.436, 0.217, 11.499], [7.57, 10.186, 7.476], [9.856, 3.111, 14.166], [2.565, 8.672, 6.703], [9.916, 9.653, 11.873], [9.697, 3.078, 6.634], [0.011, 2.161, 13.047], [8.371, 7.422, 15.89], [5.625, 7.245, 10.034], [2.15, 1.126, 6.103], [9.974, 0.565, 7.541], [9.91, 5.659, 6.51], [6.497, 2.114, 6.864], [3.412, 5.02, 10.005], [7.138, 0.727, 6.293], [8.833, 0.23, 11.402], [8.919, 4.444, 6.982], [8.658, 4.427, 8.601], [4.135, 9.626, 8.806], [7.278, 4.951, 9.325], [5.355, 8.769, 9.535], [4.993, 2.714, 11.506], [6.092, 4.233, 8.478], [1.879, 10.458, 11.762], [2.488, 2.455, 6.999], [8.942, 10.105, 8.359], [6.124, 3.7, 6.935], [1.508, 7.546, 6.22], [8.492, 1.073, 5.448], [6.803, 6.517, 9.177], [8.768, 0.314, 9.803], [9.465, 6.911, 10.556], [3.309, 4.565, 8.465], [6.03, 0.002, 5.347], [0.724, 1.404, 5.37], [6.296, 7.325, 11.548], [3.553, 2.764, 21.552], [5.304, 3.88, 21.834], [0.057, 5.29, 21.352], [5.297, 5.251, 23.303], [1.879, 1.677, 15.911], [7.066, 0.171, 19.198], [7.064, 5.507, 19.336], [7.056, 1.297, 22.943], [7.054, 0.041, 21.361], [10.084, 5.085, 12.309], [1.802, 10.501, 23.315], [8.728, 2.839, 17.936], [7.051, 8.014, 21.544], [5.235, 9.312, 19.67], [5.305, 1.366, 19.523], [0.233, 6.865, 17.987], [5.369, 7.958, 17.868], [3.574, 0.144, 19.196], [8.878, 7.966, 18.022], [5.403, 2.762, 18.07], [3.542, 5.291, 21.352], [10.447, 5.338, 19.233], [8.807, 3.879, 21.837], [8.8, 5.254, 23.304], [10.014, 1.475, 17.107], [10.376, 9.433, 17.577], [8.809, 10.502, 23.313], [5.304, 10.502, 23.317], [5.301, 9.132, 21.844], [3.651, 5.449, 19.236], [3.55, 0.04, 21.36], [3.206, 6.854, 17.829], [0.056, 2.764, 21.554], [3.547, 6.542, 22.937], [1.804, 3.882, 21.84], [1.879, 2.936, 17.444], [0.055, 0.042, 21.356], [0.05, 8.016, 21.547], [5.307, 2.444, 23.363], [1.796, 7.694, 23.367], [1.744, 1.416, 18.96], [5.304, 6.667, 19.434], [5.242, 4.093, 19.703], [3.555, 1.295, 22.943], [1.863, 4.622, 19.669], [7.136, 6.725, 17.746], [6.203, 3.578, 15.584], [1.806, 2.444, 23.37], [5.302, 7.692, 23.365], [2.822, 7.159, 14.834], [6.225, 2.181, 10.693], [7.049, 6.545, 22.933], [0.139, 3.607, 18.221], [7.046, 5.29, 21.348], [7.134, 5.45, 15.925], [8.802, 9.132, 21.84], [0.056, 1.293, 22.944], [8.705, 4.107, 19.68], [1.9, 9.378, 19.564], [3.423, 0.406, 15.903], [7.058, 2.765, 21.55], [8.797, 7.694, 23.364], [3.684, 4.131, 17.617], [3.788, 1.582, 17.526], [1.8, 9.132, 21.84], [3.549, 8.015, 21.553], [8.831, 1.39, 19.446], [7.03, 1.598, 17.675], [1.8, 5.252, 23.314], [8.805, 2.445, 23.37], [8.815, 9.337, 19.671], [0.05, 6.546, 22.937], [4.033, 9.557, 17.407], [8.027, 5.375, 14.075], [7.035, 9.211, 17.795], [8.785, 6.619, 19.568], [3.406, 5.565, 15.867], [8.999, 9.82, 15.041], [10.175, 4.868, 15.022], [6.92, 4.16, 17.839], [0.178, 0.202, 15.651], [0.499, 0.843, 13.768], [1.671, 8.265, 17.583], [0.029, 0.25, 19.138], [8.184, 7.979, 13.224], [8.948, 4.616, 16.564], [1.478, 4.546, 16.084], [5.276, 6.393, 16.18], [1.865, 9.59, 15.858], [6.196, 9.026, 12.7], [7.566, 2.942, 11.846], [6.464, 8.972, 14.675], [1.104, 3.02, 12.183], [8.406, 6.242, 12.142]]}, "run_times": ["melt and quench of 2 cells with the learned potential PET-MAD, 64 runs (166 atoms): 2,265 to 5,915 s each on 4 vCPUs (AMD EPYC, Intel Xeon).", "r²SCAN relaxation, 128 runs (166 atoms): 116 to 1,186 s each on 16 vCPUs (AMD EPYC, Intel Xeon).", "HSE06 single point, 4 runs (166 atoms): 663 to 795 s each on 16 vCPUs (AMD EPYC, Intel Xeon)."]}